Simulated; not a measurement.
{"property": "XPS core-level shifts at a defect", "host": "Hf₀.₅Zr₀.₅O₂ in hafnia's polar orthorhombic form, with Hf and Zr in alternate (001) planes", "formula": "HfZrO4", "space_group": "Pc", "defect": "W on a site of Hf next to a vacancy of Zr", "symbol": "W_Hf–v_Zr(0)", "charge": 0, "series": ["Core-level shifts of W in Hf₀.₅Zr₀.₅O₂ in hafnia's polar orthorhombic form, with Hf and Zr in alternate (001) planes", "Core-level shifts of the host's atoms around a guest on a site of Hf next to a vacancy of Zr in Hf₀.₅Zr₀.₅O₂ in hafnia's polar orthorhombic form, with Hf and Zr in alternate (001) planes"], "method": "Every value is calculated by DFT, and not measured, in the plane-wave PAW program VASP 6.6.1. The cell has 144 sites, on a lattice from r²SCAN in our DFT code, with one mean-value k-point, a cutoff of 410 eV and the PAW files Hf_sv_GW, O, W_sv and Zr_sv. The start is the lowest state of this charge in an earlier search of many sites, shapes and spins, in r²SCAN and HSE06. Its relaxation is in the meta-GGA r²SCAN, as a closed shell. That state's bonds, charges and core levels are used to choose at most three atoms, within 5.5 Å of the defect. On that structure, r²SCAN, the screened hybrid HSE06 and the GGA PBEsol give each one's binding energy as the difference of two total energies (ΔSCF), without and with a whole core hole. Its electron leaves the cell, the valence electrons relax, and the atoms and the other core electrons are held. The hole has no spin, and there is no spin–orbit coupling. Such an energy holds a constant of the PAW file, so only its shift is given, from a reference in the same supercell. Our own code aligns each cell with the perfect one by its far atoms' core levels, and takes out the potential of a charged defect's images, as Kumagai and Oba's point charges (Phys. Rev. B 89, 195205) in the crystal's calculated static permittivity. Bader charges are from critic2, with the smooth valence density summed in the whole density's basins, so they can differ from all-electron ones. The warm-ups start from neutral atoms' density, which in a charged cell draws a harmless warning from VASP's mixer (BRMIX).", "definitions": "A positive shift is to a higher binding energy. It's that between two peaks of one sample, with one Fermi level, in the limit of few defects. A defect that moves the Fermi level also moves all the peaks together, which isn't counted. A charged defect's own potential is counted, with no screening by free carriers or by a nearby defect of the other sign. The initial-state part is from the Kohn–Sham core level in the ground state, and the screening part is the rest, which is negative where the electrons screen the hole better than at the reference. The final state is the one that an SCF with a closed shell reached, and there are no satellites, widths or intensities. Few atoms lie beside a dilute defect, so a shift doesn't show that its peak could be seen. A small v is a vacancy.", "lab_check": "This method missed its lab check, whose mark was a mean miss of 25%. On 36 shifts of a host's atom with one or two known bonds changed, r²SCAN's mean miss was 0.63 eV, or 56% of the measured shifts' mean size (59% in HSE06 and 52% in PBEsol). Of the 34 that were measured at 0.3 eV or more, it gave 33 the right sign and 1 almost no shift, but it gave the smaller shift of Si–H in silicon the wrong sign. All are lines of O, C, Si, Ge or As, so no metal's line was checked, and none was measured at a lone defect in a bulk crystal. They are of the same bond at a surface, at an interface or in a film, where its strain, screening and charge differ. Our shift was too large in 13 of the 14 where our defect was charged (mostly O–H), and too small in 15 of the 22 where it was neutral. On 6 shifts between two forms of a guest, mostly in heavily doped or implanted samples, r²SCAN's mean miss was 2.55 eV (89%), with every sign right. Most of that miss is from two shifts in SiO₂ between forms of opposite charge, which it made about 2.5 times too large.", "known_error": "In our tests in r²SCAN, a cell about twice as large moved 35 shifts at 16 charged defects by a mean 0.02 eV (1.5% of their mean size) and at most 0.08, and 12 shifts at 6 neutral ones by a mean 0.04 eV (6%) and at most 0.15, at a deep defect in silicon. A cutoff of 600 eV with harder PAW files for the light elements moved 20 shifts by a mean 0.01 eV (0.7%). Like atoms' core levels in the perfect cells differ by up to 0.04 eV, and mostly by under 0.01, so a shift of under 0.1 eV means little. Searching 61 defects again, with three times the random moves, found a lower state at 7 of their 183 stable charges (4%).", "lines": [{"line": "W 4f", "atom": "W1", "which": "the defect's own W", "neighbours_in_r²SCAN": "7 O at 1.77 to 2.21 Å", "Bader_charge_in_r²SCAN_e": 3.02, "against": "the line of W_Hf(+2) in the same crystal", "shift_eV": {"r²SCAN": -0.46, "HSE06": -0.48, "PBEsol": -0.45}, "agreement_between_methods": "The three methods agree on the sign. They span 0.03 eV, or 6% of their mean size.", "parts_in_r²SCAN_eV": {"initial_state": -0.52, "screening": 0.06}, "alignment_and_images_included_in_r²SCAN_eV": -0.47, "reference_sites_in_r²SCAN": [{"neighbours": "7 O at 1.84 to 2.19 Å", "Bader_charge_e": 3.06}]}, {"line": "O 1s", "atom": "O2", "which": "the O whose bonds the defect changes most, or one of several such, which is on or near a site of its own, 1.7 Å from the nearest part of the defect", "neighbours_in_r²SCAN": "1 O at 1.49 Å and 1 Hf at 2.11 Å", "Bader_charge_in_r²SCAN_e": -0.62, "against": "the line of O on the same kind of site in the perfect crystal", "shift_eV": {"r²SCAN": 1.46, "HSE06": 1.53, "PBEsol": 1.35}, "shift_from_the_mean_line_of_all_its_sites_eV": {"r²SCAN": 1.24, "HSE06": 1.29, "PBEsol": 1.12}, "agreement_between_methods": "The three methods agree on the sign. They span 0.18 eV, or 12% of their mean size.", "parts_in_r²SCAN_eV": {"initial_state": 1.23, "screening": 0.23}, "alignment_and_images_included_in_r²SCAN_eV": -0.2, "reference_sites_in_r²SCAN": [{"share": 0.25, "neighbours": "2 Hf at 2.12 to 2.24 Å and 2 Zr at 2.15 to 2.26 Å", "Bader_charge_e": -1.34, "shift_from_the_mean_eV": 0.21}, {"share": 0.25, "neighbours": "2 Hf at 2.13 to 2.25 Å and 2 Zr at 2.13 to 2.26 Å", "Bader_charge_e": -1.34, "shift_from_the_mean_eV": 0.23}, {"share": 0.25, "neighbours": "2 Hf at 2.04 to 2.13 Å and 1 Zr at 2.17 Å", "Bader_charge_e": -1.32, "shift_from_the_mean_eV": -0.22}, {"is_this_atom's": true, "share": 0.25, "neighbours": "2 Zr at 2.04 to 2.16 Å and 1 Hf at 2.13 Å", "Bader_charge_e": -1.32, "shift_from_the_mean_eV": -0.22}]}, {"line": "Zr 3d", "atom": "Zr17", "which": "the Zr whose bonds the defect changes most, or one of several such, which is on or near a site of its own, 3.4 Å from the nearest part of the defect", "neighbours_in_r²SCAN": "6 O at 1.98 to 2.30 Å", "Bader_charge_in_r²SCAN_e": 2.63, "against": "the line of Zr in the perfect crystal", "shift_eV": {"r²SCAN": 0.24, "HSE06": 0.28, "PBEsol": 0.22}, "agreement_between_methods": "The three methods agree on the sign. They span 0.06 eV, or 24% of their mean size.", "parts_in_r²SCAN_eV": {"initial_state": 0.27, "screening": -0.03}, "alignment_and_images_included_in_r²SCAN_eV": -0.2, "reference_sites_in_r²SCAN": [{"neighbours": "7 O at 2.04 to 2.26 Å", "Bader_charge_e": 2.67}]}], "structure_in_r²SCAN": {"shape": "One W lies on a 7-fold site of Hf, with 7 O at 1.77 to 2.21 Å. A 7-fold site of Zr is empty, 3.75 Å from the W. Of the host's other atoms, these have drawn together: O–O from 2.73 to 1.49 Å. Of the host's other atoms, these have drawn apart: Zr–O from 2.16 to 3.19 Å.", "largest_force_eV_per_Å": 0.03, "triplet_above_the_closed_shell_at_this_structure_and_k_point_eV": 2.93, "nearest_and_most_shifted_atoms": {"columns": "atom, x, y and z (Å from the defect's middle), Bader charge (e), and initial-state shift (eV; Hf 4f, O 1s, W 4f and Zr 3d) from its own site in the perfect crystal, or for one of the defect's own atoms from its reference", "rows": ["W1 0.171 -1.349 1.291 +3.02 -0.52", "O2 -0.195 -0.077 -2.163 -0.62 +1.23", "O3 -0.746 0.090 0.834 -0.99 +1.36", "O4 -1.094 -2.298 2.479 -1.26 +0.64", "O5 0.626 -0.422 2.993 -1.24 +0.69", "O6 1.821 -0.401 0.657 -1.24 +0.74", "O7 1.110 -2.613 0.045 -1.27 +0.80", "O8 -1.664 0.136 -2.213 -0.77 +2.03", "O9 1.424 -2.691 2.482 -1.31 +0.28", "O10 -1.384 -2.318 0.051 -1.30 +0.36", "O11 1.362 2.375 0.046 -1.25 -0.73", "O12 -1.460 2.720 0.097 -1.27 -0.53", "O13 -1.377 2.854 -2.685 -1.28 -0.69", "O14 1.558 2.524 -2.686 -1.25 -0.65", "O15 -1.980 0.399 3.133 -1.31 -0.07", "Hf16 0.165 3.616 1.184 +2.66 -0.18", "Zr17 2.568 -1.332 -1.186 +2.63 +0.27"]}, "references": {"W_Hf(+2)": "One W lies on a 7-fold site of Hf, with 7 O at 1.84 to 2.19 Å."}, "primitive_cell_Å": ["0.0000 5.0511 0.0000", "-0.0077 0.0000 5.0781", "5.2654 0.0000 -0.0080"], "supercell_matrix": [[-2, 1, -1], [1, -2, -1], [-1, -2, 1]], "nearest_image_Å": 12.5}, "run_times": ["r²SCAN relaxation in VASP, with core levels and a triplet's single point, 2 runs (143 to 144 atoms): 1,136 to 1,393 s each on 16 vCPUs (Intel Xeon).", "r²SCAN relaxation of the perfect cell in VASP, with core levels (144 atoms): 748 s on 16 vCPUs (AMD EPYC).", "r²SCAN single point in VASP, and its Bader charges in critic2, 3 runs (143 to 144 atoms): 242 to 316 s each on 16 vCPUs (AMD EPYC).", "r²SCAN single points without a core hole and with each, in VASP, from a semilocal warm-up, 4 runs (143 to 144 atoms): 470 to 1,704 s each on 16 vCPUs (AMD EPYC, Intel Xeon).", "HSE06 single point without a core hole, in VASP, from a semilocal warm-up, 3 runs (143 to 144 atoms): 1,276 to 1,546 s each on 16 vCPUs (AMD EPYC, Intel Xeon).", "HSE06 single point with a core hole, in VASP, from a semilocal warm-up, 9 runs (143 to 144 atoms): 953 to 1,484 s each on 16 vCPUs (AMD EPYC, Intel Xeon).", "PBEsol single points without a core hole and with each, in VASP, from a semilocal warm-up, 4 runs (143 to 144 atoms): 350 to 776 s each on 16 vCPUs (AMD EPYC, Intel Xeon).", "PBEsol single point without a core hole, in VASP, from a semilocal warm-up (144 atoms): 122 s on 16 vCPUs (AMD EPYC)."]}